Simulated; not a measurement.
{"formula": "SrMgGe", "space_group": "Pnma", "property": "point defect", "of": {"defect": "interstitial H"}, "method": {"name": "DD-RSH-CAM supercell at one k-point, with the atoms held where r²SCAN left them after a search in PBEsol, and corrected for its size", "program": "VASP 6.6.1, with our DFT code for the band gap and the permittivities, and pydefect 0.10.1 for the correction", "known_error": "Hydrogen's levels were 0.13 eV from measured ones on average in eight semiconductors."}, "notes": ["Those differ slightly, which adds to the error of any difference between the runs, and can by itself fail a check.", "VASP then ran DD-RSH-CAM on four of the defect's structures and on the perfect cell, with the atoms held. Those are the states that were stable in r²SCAN or might become so, and the hybrid hasn't tested any other charge. The valence-band top is the perfect cell's highest level, moved by r²SCAN's step from its k-point to the true top, and the gap of 0.3 eV is DD-RSH-CAM's by our DFT code. DD-RSH-CAM's share of exact exchange falls from 100% at short range to 6% at long range, which is the inverse of the crystal's electronic permittivity, and is half way between at 0.4 Å.", "Only its likeliest places were calculated, so a lower one may have been missed. Only the nearest neighbours are listed, so longer bonds may be left out.", "A shallow level's depth isn't the hybrid's own, since the model takes its mass and permittivity from the study in r²SCAN.", "The remaining notes are on the crystal's structure and ground state.", "A real form can lie above another if it is made at high pressure or temperature. DFT can also misrank two forms, as r²SCAN puts rutile above anatase, and hcp Co above bcc."], "caution": "Some of these results are doubtful; see the notes after them.", "values": {"host_band_gap_eV": 0.3, "stable_charges": [0, -1], "transition_levels": [{"charges": "0/-1", "above_valence_band_eV": 0.0, "below_conduction_band_eV": 0.3, "kind": "shallow acceptor"}]}, "structure": {"cell": {"a": 7.842, "b": 4.605, "c": 8.567}, "sites": [["Sr", "4c", 0.0151, 0.25, 0.1834], ["Mg", "4c", 0.1413, 0.25, 0.5629], ["Ge", "4c", 0.2803, 0.25, 0.8914]], "relaxed_in": "r²SCAN", "starting_structure": "a calculated one from the Materials Project"}, "ground_state": {"method": "r²SCAN", "program": "our DFT code", "energy_above_hull_meV_per_atom": 11, "magnetic_order": "none"}, "notes_on_the_results": {"notes": ["Charges from +1 to −1 were calculated, in a supercell of 48 atoms whose images lie 11.6 Å apart. There, at one mean-value k-point, away from Γ, VASP relaxed ten defect structures with PBEsol, and then, with r²SCAN, the best at each charge that the defect held. A relaxation stops, often at its first step in the second functional, once it is predicted to gain under 4 meV more in the first or 8 meV in the second, and that gain is counted. One that runs out of steps may have up to 50 meV left. The size correction (after Kumagai and Oba) uses a static permittivity of 23 to 31 by axis, from our DFT code's perturbation theory with r²SCAN. That functional gives this crystal a direct gap of only 0.32 eV, so the permittivity is a rough one, from a coarse k-mesh that avoids the points of high symmetry.", "As the Fermi level rises through the gap, the defect's charge goes from 0 to −1. (0/−1) is shallow: no deeper state of its hole was found, and a hydrogen-like model with a calculated band mass of 0.42 free-electron masses binds it by under 0.01 eV. No positive state was found to be stable in the gap (though the crossing (+1/−1) lies only 0.03 eV inside the valence band).", "Counting from the valence-band top, the study from r²SCAN's energies, in HSE06's gap of 0.4 eV, has (0/−1) shallow, under 0.01 eV from the valence-band top by a hydrogen-like model.", "At a charge of −1, it has 1 Mg at 1.86 Å and 3 Sr at 2.30 to 2.43 Å.", "These further numbers aren't settled. Another state at a charge of 0 isn't counted, since some of the charge is in a band. If it is counted, then by DD-RSH-CAM's own states, at +1, 0 and −1, (0/−1) lies 0.06 eV inside the valence band. The energy of so spread a hole depends on the cell. At its one k-point, the perfect crystal's highest filled level lies 0.29 eV below the valence-band top, and the hole gains up to 0.11 eV by exchange with itself.", "The remaining notes are on the crystal's structure and ground state.", "The crystal lies 11 meV per atom above another structure of this formula, one built by analogy with a form of BaMgGe, in space group P4/nmm.", "In r²SCAN, a gap as narrow as this crystal's is often half the real one, or less."]}, "run_times": {"this_property": ["Our DFT code, r²SCAN DFPT permittivity and Born charges with their ground state (12 atoms, 128 k-points, 686-point k-mesh for the density and further k-points of its own for the field's response): 86 s on 16 vCPUs (AMD EPYC).", "Our DFT code, RPA@r²SCAN dielectric matrix at one q-point with its ground state (12 atoms, 2 k-points, 1,290 empty bands, 150 eV screening cutoff): 31 s on 16 vCPUs (AMD EPYC).", "Our DFT code, DD-RSH-CAM single point (12 atoms, 54 k-points): 98 s on 16 vCPUs (AMD EPYC).", "Our DFT code, DD-RSH-CAM's screened stand-in single point with band energies (12 atoms, 54 k-points, bands at 4 k-points): 2.4 min on 16 vCPUs (AMD EPYC).", "Our DFT code, r²SCAN single point (12 atoms, 45 k-points): 9 s on 4 vCPUs (AMD EPYC).", "Our DFT code, HSE06 single point with band energies (12 atoms, 54 k-points, bands at 4 k-points): 85 s on 16 vCPUs (AMD EPYC).", "Our DFT code, r²SCAN single point with band energies (12 atoms, 72 k-points, bands at 4 k-points): 10 s on 4 vCPUs (AMD EPYC).", "Our DFT code, r²SCAN DFPT permittivity and Born charges with their ground state (12 atoms, 45 k-points): 1.7 min on 16 vCPUs (AMD EPYC).", "Our DFT code, r²SCAN DFPT Γ-point phonons with their ground state (12 atoms, 45 k-points): 11 min on 16 vCPUs (AMD EPYC).", "pydefect, finite-size charge corrections, 12 runs: 2 to 4 s each on 4 vCPUs, summing to 35 s.", "Its runs, timed or not, include those on the perfect crystal, and the semilocal search for the defect's structures."]}}